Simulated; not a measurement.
{"material": "amorphous Hf₃₉Al₃₄Si₂₇ oxide", "nominal_atomic_percent": {"Al": 12.01, "Hf": 13.78, "O": 64.66, "Si": 9.54}, "how_its_cells_were_made": "The learned potential PET-MAD-S 1.6 cooled 6 melts of about 100 atoms (starting temperature 4100 to 4500 K) at 91 to 99 K/ps, with its pressure corrected to DFT's, to 45% of their starting temperature, and then to 300 K in a few ps. VASP, in r²SCAN+rVV10 without spin, then relaxed each glass's atoms and volume at 0 K. Springs kept the hot anions from pairing. So fast a quench leaves more disorder than a real glass has, and the composition may really crystallise or unmix.", "cell": "Number 2 of 6. One cell's values scatter about the glass's.", "atoms_in_the_cell": {"Al": 12, "Hf": 14, "O": 64, "Si": 9}, "structure": {"method": "A learned potential's quench, last relaxed in r²SCAN+rVV10 by our DFT code.", "cubic_cell_side_angstrom": 10.68, "positions_angstrom": {"Al": [[5.02, 5.45, 10.46], [1.5, 4.27, 4.98], [3.34, 10.57, 0.7], [1.68, 8.63, 3.34], [2.86, 5.02, 2.1], [6.69, 9.45, 2.55], [4.1, 7.93, 8.98], [6.07, 4.11, 2.27], [10.36, 7.25, 5.75], [2.34, 6.4, 6.83], [5.66, 6.67, 7.35], [8.48, 7.84, 8.38]], "Hf": [[1.3, 9.85, 6.85], [2.53, 3.48, 7.95], [8.47, 5.09, 0.16], [7.52, 9.52, 6.02], [4.68, 4.69, 4.83], [1.8, 1.25, 3.5], [0.07, 5.92, 3.04], [0.04, 10.61, 0.93], [0.71, 3.54, 0.46], [7.85, 4.86, 5.35], [9.76, 10.26, 4.19], [9.32, 2.54, 2.95], [10.52, 5.05, 7.83], [9.62, 2.23, 6.23]], "O": [[9.07, 0.55, 2.51], [1.98, 7.8, 1.85], [5.06, 9.29, 8.45], [7.34, 2.71, 2.14], [0.75, 5.72, 5.92], [3.02, 8.67, 4.42], [2.74, 3.4, 1.14], [3.07, 4.77, 6.15], [0.33, 7.71, 4.02], [10.03, 8.82, 0.45], [8.62, 9.63, 8.38], [7.71, 3.95, 9.46], [7.53, 8.56, 1.36], [6.98, 1.57, 10.29], [7.71, 9.45, 4.06], [5.38, 6.6, 9.19], [0.8, 3.26, 6.73], [6.16, 5.27, 6.44], [2.09, 5.48, 3.66], [5.3, 9.03, 5.73], [10.62, 4.1, 3.85], [0.55, 1.95, 1.87], [3.16, 10.25, 6.99], [1.82, 5.39, 8.25], [5.76, 0.47, 6.71], [1.71, 10.39, 0.09], [1.15, 5.25, 1.38], [6.15, 2.7, 7.92], [2.58, 7.59, 9.75], [1.17, 10.44, 5.06], [8.4, 2.98, 4.75], [1.27, 7.91, 6.74], [2.42, 2.85, 4.37], [1.5, 2.84, 9.46], [6.44, 5.14, 0.83], [9.7, 0.82, 10.14], [9.26, 6.53, 1.61], [6.67, 4.8, 3.78], [5.32, 8.6, 3.11], [8.47, 1.67, 8.12], [3.77, 6.18, 0.9], [8.99, 4.05, 6.94], [4.41, 4.49, 2.85], [3.76, 2.12, 7.26], [5.44, 2.85, 5.36], [9.48, 3.84, 1.36], [10.64, 0.52, 7.62], [6.19, 0.28, 1.83], [3.88, 1.25, 10.38], [9.12, 6.23, 4.77], [4.06, 8.94, 0.52], [9.51, 8.87, 5.85], [4.7, 6.67, 4.81], [8.37, 7.09, 10.0], [7.12, 7.77, 7.24], [10.21, 4.76, 9.78], [0.66, 10.01, 2.81], [5.24, 2.74, 1.2], [3.91, 7.18, 7.31], [4.22, 3.96, 9.77], [10.47, 1.56, 4.43], [8.57, 0.51, 5.78], [9.65, 6.82, 7.55], [3.15, 0.46, 2.37]], "Si": [[3.01, 7.69, 0.63], [6.51, 1.66, 1.17], [8.8, 7.87, 0.76], [7.3, 2.49, 8.99], [3.91, 2.75, 0.2], [4.55, 8.21, 4.42], [5.27, 2.08, 6.74], [4.71, 9.92, 7.03], [9.37, 0.37, 8.66]]}}, "density": {"method": "The volume that VASP's r²SCAN+rVV10 gave after the learned potential's quench.", "known_error": "It was 4% from the measured density (root mean square) in 45 oxide glasses and dense films.", "g_per_cm3": 5.59}, "thermal_conductivity": {"method": "Calculated by the harmonic theory of Allen and Feldman, in r²SCAN+rVV10 without spin, by our plane-wave PAW DFT code. That relaxed the cell's atoms again at its volume, to 0.003 eV/Å, and found its force constants by perturbation theory, at 500 eV and Γ. They were interpolated to 4×4×4 wavevectors, with the long-ranged forces of the Born charges. A mode's diffusivity sums its couplings to the others by the heat flux, and we gave that sum's delta function a Gaussian's standard deviation of 1.4 meV, which is four spacings of the lower half of the modes. The modes have Bose–Einstein statistics, and the structure is frozen at every temperature. Anharmonicity, the long free paths of sound waves, any electrons' heat and a film's interfaces are left out.", "known_error": "It usually reads low, and it failed its check on films. For about 55 bulk oxide glasses at room temperature, it gave a median 0.8 of the measured value, and 0.65 to 1.1 for eight in ten. About a quarter of those were measured as diffusivities, which we multiplied by our own heat capacities. For 19 oxide and nitride films the median was 0.8 too, but that range was 0.5 to 1.6, and it predicted the changes between one laboratory's films no better than assuming none. In–Zn and In–Ga–Zn oxides read 0.45 to 0.75, and no oxide of Hf or Zr could be checked. Other temperatures are nearly unchecked, and the cold values can be much lower still, as Si₃N₄'s was at 100 K.", "cautions": ["Some of these results are doubtful; see the notes after them."], "at_300_k_w_per_m_k": 0.782, "along_x_y_and_z_at_300_k_w_per_m_k": [0.71, 0.845, 0.79], "by_temperature_w_per_m_k": {"100 K": 0.367, "150 K": 0.516, "200 K": 0.631, "250 K": 0.718, "300 K": 0.782, "400 K": 0.866, "500 K": 0.915, "600 K": 0.945}, "notes_on_the_results": {"cautions": ["In this cell, some interpolated modes away from Γ are imaginary, and are left out."]}}, "dielectric_response": {"method": "Perturbation theory in r²SCAN+rVV10 by our DFT code, on a shifted 2×2×2 mesh, with the ions' part from the harmonic modes at Γ. One soft mode can dominate that part in a cell.", "known_error": "These weren't themselves checked against measurements. In 356 oxide cells both constants were a median 2% above those of a method in VASP, whose static constant erred by about 25% against measured oxides. That one was 1.6 to 1.8 times too high for five of nine films with much La or Zr, and only 0.4 to 0.6 of the four highest measured constants, those of Nb₂O₅, SrTa₂O₆, LaLuO₃ and a bismuth borate.", "electronic_dielectric_constant": 3.22, "static_dielectric_constant": 12.0, "mean_born_charges_e": {"Al": 2.93, "Hf": 4.54, "O": -2.02, "Si": 3.41}}, "run_times": ["r²SCAN+rVV10 relaxation, perturbation theory with a field and Allen–Feldman sums in our DFT code (99 atoms): 513 s on 16 vCPUs (AMD EPYC)."]}